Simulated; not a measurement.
{"formula": "C7H7N3O3", "space_group": "Pmn2_1", "property": "refractive index and optical absorption", "method": {"name": "r²SCAN+rVV10 by independent particles, moved to HSE06's gap, without excitons, local fields, phonons or spin–orbit coupling", "program": "dft", "known_error": "In our tests on three crystals of molecules or rare-gas atoms the refractive index was 6 to 9% too high, partly because their relaxed cells are denser than the measured ones."}, "notes": ["Local fields, which are strong in a molecule or a molecular ion, would lower the index most along its bonds, and can halve the birefringence, though they hardly changed a carbonate's.", "The onsets rest on HSE06's gap, which is too narrow in such crystals, and leave out excitons, which lower a real edge and so take back much of that error, or reverse it. In our two tests, that gap lay 0.3 and 0.4 eV above the measured edge of absorption.", "Coordinates of k are in the reciprocal axes of the conventional cell.", "The remaining notes are on the crystal's structure and ground state.", "In a crystal of molecules, the gap in r²SCAN+rVV10 was typically 35 to 45% narrower than by G₀W₀ in our tests."], "caution": "Some of these results are doubtful; see the notes after them.", "values": {"refractive_index_at_long_wavelengths": 1.74, "electronic_permittivity": 3.01, "refractive_index_at_589_nm": 1.78, "refractive_index_at_589_nm_by_polarisation": {"along a": 1.82, "along b": 1.61, "along c": 1.89}, "birefringence_at_long_wavelengths": 0.254, "birefringence_at_589_nm": 0.28, "abbe_number": 25, "onset_of_direct_absorption_at_1_per_μm_eV": 3.43, "onset_above_band_gap_eV": 0.01, "onset_of_direct_absorption_at_10_per_μm_eV": 4.77, "direct_absorption_at_589_nm_per_μm": 0, "efficiency_of_an_ideal_solar_cell_0.5_μm_thick_by_direct_absorption_percent": 0.9}, "structure": {"cell": {"a": 8.126, "b": 7.027, "c": 6.656}, "sites": [["C", "2a", 0, 0.0507, 0], ["C", "2a", 0, 0.3454, 0.4524], ["C", "2a", 0, 0.4399, 0.2632], ["C", "4b", 0.1449, 0.2054, 0.7258], ["C", "4b", 0.1488, 0.2991, 0.5442], ["H", "2a", 0, 0.8993, 0.9631], ["H", "4b", 0.1105, 0.0876, 0.0835], ["H", "4b", 0.2554, 0.1644, 0.8069], ["H", "4b", 0.2653, 0.3344, 0.4751], ["O", "2a", 0, 0.8913, 0.4063], ["O", "4b", 0.134, 0.7536, 0.6487], ["N", "2a", 0, 0.1594, 0.8112], ["N", "2a", 0, 0.5144, 0.1086], ["N", "2a", 0, 0.7988, 0.5685]], "relaxed_in": "r²SCAN+rVV10", "starting_structure": "a measured one from the Crystallography Open Database"}, "ground_state": {"method": "r²SCAN+rVV10", "program": "dft", "energy_above_hull_meV_per_atom": 460, "magnetic_order": "none"}, "notes_on_the_results": {"notes": ["Every transition is moved up by 1.35 eV, which makes the least direct gap 3.42 eV, as in HSE06. That is also its band gap.", "The transition across r²SCAN+rVV10's least direct gap, at a point near k = (0, 0.33, 0), is weak: its Kane energy 2|p|²/m is 0.02 eV, as a mean over polarisations (0.06 along a, 0.00 along b and 0.00 along c). That is summed over the 2 transitions within about 0.03 eV of the lowest. The first transition at that point whose mean Kane energy is 1 eV or more lies 2.28 eV higher.", "Some polarisation reaches 1 per μm at 3.42 eV, but from 3.69 to 4.68 eV none does, and only at 4.72 eV do they all. By axis, it is first reached at 3.42 eV along a, 4.72 eV along b and 3.47 eV along c. In between, the strongest absorption falls back to 0.00 per μm, at 3.87 eV.", "Up to 10 eV, the mean ε₂, smoothed by 0.1 eV, has peaks of 1.4 at 4.9 eV, 7.8 at 5.8 eV, 4.5 at 7.0 eV and 3.0 at 9.8 eV.", "A weaker band lies below the main absorption, and the onset at 1 per μm may be either's.", "The remaining notes are on the crystal's structure and ground state.", "Its volume ends 5% smaller than in the measured structure from which it began. The calculation leaves out thermal and zero-point expansion."]}, "run_times": {"this_property": ["HSE06 single point with band energies (40 atoms, 36 k-points, bands at 7 k-points): 24 s on 16 vCPUs (AMD EPYC).", "r²SCAN+rVV10 single point with independent-particle optics (40 atoms, 48 k-points, 24-point k-mesh for the optics, 163 bands, k·p interpolation between the k-points): 26 s on 16 vCPUs (AMD EPYC).", "r²SCAN+rVV10 single point with independent-particle optics (40 atoms, 48 k-points, 1 k-point for the optics, 52 empty bands): 23 s on 16 vCPUs (AMD EPYC).", "Together these used 19 vCPU-minutes."]}}